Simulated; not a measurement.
{"formula": "Ti6Sn2Sb", "space_group": "P-62m", "property": "electric field gradients and quadrupole couplings", "method": {"name": "r²SCAN", "program": "dft", "known_error": "In our tests on 74 crystals, 83 quadrupole couplings of various elements lay typically 10% from the measured ones, and within 25% four times in five, though small ones can be far off."}, "notes": ["The gradients are for atoms at rest. Vzz is the tensor's principal value of largest size. A coupling is the size of eQVzz/h, for the isotope's tabulated quadrupole moment Q (Stone, IAEA, INDC(NDS)-0833, 2021). A site's number counts its element's sites in the structure's order.", "Spin–orbit coupling is left out, which can move the gradients at and beside Sn and Sb. In our tests it moved some heavy elements' by next to nothing, and Bi's in Bi₂Se₃ by over half."], "caution": "Some of these results are doubtful; see the notes after them.", "values": {"sites": {"Ti1": {"Vzz_1e21_V_per_m2": 1.2, "asymmetry": 0.0, "isotope": "49Ti", "quadrupole_coupling_size_MHz": 7.15, "highest_NQR_line_MHz": 1.53}, "Ti2": {"Vzz_1e21_V_per_m2": 2.37, "asymmetry": 0.08, "isotope": "49Ti", "quadrupole_coupling_size_MHz": 14.2, "highest_NQR_line_MHz": 3.03}, "Sn": {"Vzz_1e21_V_per_m2": 13.4, "asymmetry": 0.0}, "Sb": {"Vzz_1e21_V_per_m2": -7.04, "asymmetry": 0.0, "Vzz_axis": "along c", "isotope": "121Sb", "quadrupole_coupling_size_MHz": 92.4, "highest_NQR_line_MHz": 27.7}}}, "structure": {"cell": {"a": 7.312, "c": 3.69}, "sites": [["Ti", "3f", 0.2623, 0, 0], ["Ti", "3g", 0.6016, 0, 0.5], ["Sn", "2c", "1/3", "2/3", 0], ["Sb", "1b", 0, 0, 0.5]], "relaxed_in": "r²SCAN", "starting_structure": "a calculated one from the Alexandria database"}, "ground_state": {"method": "r²SCAN", "program": "dft", "energy_above_hull_meV_per_atom": 66, "magnetic_order": "none"}, "notes_on_the_results": {"notes": ["By Löwdin's projections, Sb's p orbital along the axis of Vzz holds 1.27 electrons, and the two across it 1.31 each on average. These counts move charge from anions to cations, so they compare only between sites with like neighbours, and to about 0.03 electron. In our tests an imbalance of under 0.2 electron followed the gradient poorly.", "At Ti1, Ti2 and Sn, a coarser mesh of k-points may change the gradient by up to a quarter, or by 0.04 × 10²¹ V/m² where it is small."]}, "run_times": {"this_property": ["r²SCAN single point with electric field gradients (9 atoms, 2,662 k-points): 19 s on 16 vCPUs (AMD EPYC).", "r²SCAN single point with electric field gradients (9 atoms, 1,377 k-points): 28 s on 4 vCPUs (AMD EPYC).", "r²SCAN single point (9 atoms, 686 k-points): 29 s on 4 vCPUs (AMD EPYC).", "Together these used 8.9 vCPU-minutes."]}}